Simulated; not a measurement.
{"property": "hyperfine couplings of a paramagnetic defect, as ESR and ENDOR would see them", "host": "wurtzite GaN", "formula": "GaN", "defect": "Rh on a site of Ga", "symbol": "Rh_Ga", "charge": 1, "spin_S": "1/2", "method": "Every coupling is calculated by DFT, and not measured, in the plane-wave PAW program VASP 6.6.1 (a patched build), with the tensors as in Szász, Hornos, Marsman and Gali (Phys. Rev. B 88, 075202). Each is under its method's name: the screened hybrid HSE06; DD-PBE0, an unscreened hybrid with a share of 1/ε∞ = 0.184 of exact exchange (with ε∞ from r²SCAN in our DFT code); the meta-GGA r²SCAN; or the GGA PBEsol. With less exact exchange a trapped carrier tends to spread further. The cell has 156 sites, on r²SCAN's lattice from our DFT code, with the Γ point alone, a cutoff of 405 eV and the PAW files Ga_d_GW, N and Rh_sv_GW. The starting structure and the spin came from an earlier search over sites, shapes and spins, in r²SCAN and HSE06 in our DFT code. HSE06 relaxed it at that spin, aiming at forces under 0.05 eV/Å. Each method was then made self-consistent at that one structure and spin, from HSE06's orbitals. To show the one k-point's error, which is probably smaller in the hybrids, PBEsol was also run on a 2×2×2 Monkhorst–Pack mesh. The contact term includes VASP's perturbative term for the core's polarisation at N and Rh, which VASP finds with a GGA's potential in every method. It leaves out the frozen core's polarisation at Ga. The calculation is scalar-relativistic, with no spin–orbit coupling, and so has no g shift and no orbital term. It has no vibrations either. Nuclear spins, moments and abundances are from EasySpin's table, after Stone (IAEA INDC(NDS)-0658 and 0650).", "lab_check": "For transition-metal guests' own nuclei, the method missed its check against 28 measured couplings: HSE06's median error in a coupling's size was 39%, with 8 within 30%. DD-PBE0's was 39%, r²SCAN's 51% and PBEsol's 48%. Even the 16 d³ and d⁵ ions of V to Fe, which have little orbital moment, were all too small in size in HSE06, by 30 to 57%. The 5 d⁷ and d⁸ ions of Co, Ni and Cu, whose orbital term is left out, were all too large, by 15 to 216%. For nuclei other than transition-metal guests' own, the method passed its check against 73 measured couplings of 45 centres: HSE06's median error in a coupling's size was 7%, with 65 within 30%. DD-PBE0's was 7%, r²SCAN's 10% and PBEsol's 19%. HSE06's median error in 16 measured quadrupole couplings' sizes was 8%, and 58 of 71 centres had the point group of their source's model. Signs weren't checked, and many of the measured values were read from abstracts or from others' tables. Another 8 measured centres have no finished calculation.", "known_error": "In tests in HSE06 on a few centres, the largest coupling of the atom with the most spin changed by up to 7% in a cell twice as large (5 centres, in SiC, AlN, Si₃N₄ and HfO₂), by up to 3% with a higher cutoff and finer grids (9 centres), and by under 1% when relaxed further (10). In the first two of those tests, weaker couplings changed by up to 11% and 6%. All of those were at the Γ point. For five more centres in smaller cells of InGaZnO₄, In₂O₃ and ZnO, three of them at a mean-value point, the higher cutoff and finer grids changed none by over 4%. In narrower gaps the spin reaches further, and the errors are larger: for Se⁺ in Si, in PBEsol, 512 sites on a mesh changed the nearest Si's coupling by about 20%, and a weaker one by over a factor of two. Each PAW file was tested on a few small radicals or free ions, against all-electron X2C in PySCF in the same functional, with the coupling's operator by our own code. Each isotope below has VASP's error in a for the worst test with s-like spin, and for the worst with pure p or d spin, whose a comes from polarisation alone, where there was such a test. Those errors are percentages of the all-electron HSE06 value, and a positive one lies on the side away from zero. With p or d spin, much of r²SCAN's and PBEsol's difference from HSE06 in a is this error in the core's treatment, so b and the atoms' spins compare the functionals more fairly. The field gradients weren't tested in that way. Quadrupole couplings of B, Zn, Ga, Ge and In may be somewhat off. Searching 47 defects again, with three times the random moves, found a state that was over 0.1 eV lower at 5 of their 154 stable charges (3%), all in oxides.", "definitions": "Couplings are for H = S·A·I, with the state's whole spin S, and include the sign of the isotope's magnetic moment. The isotropic part a is the contact term. The axial part b is half of the dipolar principal value of largest size, so an axial tensor has a + 2b along its axis and a − b across it. At g = 2, 28.0 MHz splits a line by 1 mT. Vzz is the electric field gradient's principal value of largest size, and η is |Vxx − Vyy|/|Vzz|. In the methods other than HSE06, b and Vzz are from the principal values whose axes lie nearest to HSE06's. An atom's spin is the net spin, in electrons, of all the space that is nearer to it than to any other atom, so a vacancy's is shared among its neighbours. The parts by angular momentum are those within its PAW sphere, which misses much of a diffuse orbital and can take in some of a neighbour's. Places are in Å from the defect's middle. They and the axes are in the Cartesian frame of the primitive cell below. A small v is a vacancy.", "notes": ["Spin lies in the d shell of Rh. Except in high-spin d⁵ and octahedral d³, the missing orbital term can change its couplings by up to a factor of three, or even their sign."], "structure_in_HSE06": {"in_words": "One Rh lies on a 4-fold site of Ga, with 4 N at 1.95 to 2.00 Å.", "atoms_as_element_x_y_z_spin": ["Rh 0.00 0.00 0.00 0.57", "N 1.61 0.95 -0.56 0.03", "N 0.02 0.02 1.97 0.01", "N -1.60 1.03 -0.56 0.15", "N 0.08 -1.92 -0.56 0.15"]}, "spin_on_all_atoms_by_element": {"HSE06": {"Ga": 0.04, "N": 0.39, "Rh": 0.57}, "DD-PBE0": {"Ga": 0.04, "N": 0.4, "Rh": 0.56}, "r²SCAN": {"Ga": 0.04, "N": 0.4, "Rh": 0.55}, "PBEsol": {"Ga": 0.06, "N": 0.43, "Rh": 0.51}, "PBEsol on the mesh": {"Ga": 0.07, "N": 0.42, "Rh": 0.51}}, "isotopes": {"¹⁰³Rh": {"I": "1/2", "γ/2π_MHz/T": -1.348, "natural_abundance_percent": 100.0, "tests_on_radicals": {"with pure d spin": {"all_electron_a_in_HSE06_MHz": 95.3, "VASP's_error_percent": {"HSE06": 2, "r²SCAN": 7, "PBEsol": 1}}}}, "¹⁴N": {"I": "1", "γ/2π_MHz/T": 3.078, "Q_barn": 0.02044, "natural_abundance_percent": 99.632, "tests_on_radicals": {"with s-like spin": {"all_electron_a_in_HSE06_MHz": 127, "VASP's_error_percent": {"HSE06": 2, "r²SCAN": 13, "PBEsol": 5}}, "with pure p spin": {"all_electron_a_in_HSE06_MHz": 26.2, "VASP's_error_percent": {"HSE06": 6, "r²SCAN": 67, "PBEsol": 22}}, "VASP's_error_in_b_in_HSE06_percent": 3}}, "⁶⁹Ga": {"I": "3/2", "γ/2π_MHz/T": 10.248, "Q_barn": 0.171, "natural_abundance_percent": 60.108, "tests_on_radicals": {"with s-like spin": {"all_electron_a_in_HSE06_MHz": 1783, "VASP's_error_percent": {"HSE06": -1, "r²SCAN": -3, "PBEsol": 0}}, "with pure p spin": {"all_electron_a_in_HSE06_MHz": -310, "VASP's_error_percent": {"HSE06": 22, "r²SCAN": 31, "PBEsol": 5}}, "VASP's_error_in_b_in_HSE06_percent": -2}}}, "about_the_shells": "No symmetry was imposed on the runs. The approximate point group has those of the crystal's operations that keep the nearby atoms within 0.07 Å (0.2 Å in a flexible network, if its bonds match), and the main spins and their couplings within 15%, in HSE06 or on a mesh if one was run. Spins and tensors are averaged over it, since the supercell and its k-point often have less symmetry than the defect. Where they split like nuclei by more than that, the group found is too low. A shell is the nuclei of one element that lie about as far from the defect's middle and whose principal values match within about 5% of the largest, by symmetry or by chance. Its values are their mean, and its place, neighbours and axis are those of one of them. Only the defect's own atoms, those with the most spin and the most strongly coupled are given, and none that lies nearly as close to the defect's image in the next cell. The values are for one frozen structure, whose spin can be gathered on fewer atoms than ESR finds. A real centre that hops or tunnels between like distortions shows their average, and one on another of the host's sites may differ. This centre's point group is instead that of a tighter relaxation in our DFT code. Its atoms' places here fit that group too, but its main spins or their tensors depart from it by over 15%, so their means are rougher than usual.", "approximate_point_group": "Cs", "shells": [{"nucleus": "¹⁰³Rh", "count": 1, "role": "the defect's own and the one with the most spin in HSE06", "place_Å": "0.00 0.00 0.00", "neighbours": "4 N at 1.95 to 2.00 Å", "spin_on_each_atom": {"HSE06": 0.573, "DD-PBE0": 0.559, "r²SCAN": 0.552, "PBEsol": 0.51, "PBEsol on the mesh": 0.512}, "spin_in_its_sphere_in_HSE06": {"p": 0.032, "d": 0.499, "f": 0.001}, "isotropic_a_MHz": {"HSE06": 40.1, "DD-PBE0": 37.2, "r²SCAN": 42.2, "PBEsol": 20.6, "PBEsol on the mesh": 20.6}, "core's_part_of_a_in_HSE06_MHz": 11.4, "axial_b_MHz": {"HSE06": 21.2, "DD-PBE0": 20.9, "r²SCAN": 18.3, "PBEsol": 20.1, "PBEsol on the mesh": 20.2}, "principal_values_in_HSE06_MHz": [82.5, 32.3, 5.62], "axis_of_b_in_HSE06": "-0.44 -0.25 0.86"}, {"nucleus": "¹⁴N", "count": 2, "place_Å": "-1.60 1.03 -0.56", "from_the_nearest_atom_with_the_most_spin_Å": 1.98, "neighbours": "3 Ga at 1.94 to 1.99 Å and 1 Rh at 1.98 Å", "spin_on_each_atom": {"HSE06": 0.147, "DD-PBE0": 0.146, "r²SCAN": 0.143, "PBEsol": 0.141, "PBEsol on the mesh": 0.141}, "spin_in_its_sphere_in_HSE06": {"s": 0.008, "p": 0.093}, "isotropic_a_MHz": {"HSE06": 20.4, "DD-PBE0": 19.4, "r²SCAN": 23.3, "PBEsol": 16.2, "PBEsol on the mesh": 16.9}, "core's_part_of_a_in_HSE06_MHz": -7.1, "axial_b_MHz": {"HSE06": 8.01, "DD-PBE0": 7.89, "r²SCAN": 8.02, "PBEsol": 7.08, "PBEsol on the mesh": 7.04}, "principal_values_in_HSE06_MHz": [36.4, 13.2, 11.6], "axis_of_b_in_HSE06": "-0.65 0.74 -0.14", "quadrupole_coupling_eQVzz/h_MHz": {"HSE06": 1.28, "DD-PBE0": 1.23, "r²SCAN": 1.17, "PBEsol": 1.06, "PBEsol on the mesh": 1.07}, "η_in_HSE06": 0.24}, {"nucleus": "⁶⁹Ga", "count": 2, "place_Å": "3.24 0.00 0.09", "from_the_nearest_atom_with_the_most_spin_Å": 3.24, "neighbours": "4 N at 1.93 to 1.99 Å", "spin_on_each_atom": {"HSE06": 0.006, "DD-PBE0": 0.006, "r²SCAN": 0.007, "PBEsol": 0.008, "PBEsol on the mesh": 0.008}, "spin_in_its_sphere_in_HSE06": {"s": 0.002, "p": 0.003, "d": 0.002}, "isotropic_a_MHz": {"HSE06": 29.9, "DD-PBE0": 31.7, "r²SCAN": 35.8, "PBEsol": 39.4, "PBEsol on the mesh": 46.7}, "axial_b_MHz": {"HSE06": 2.39, "DD-PBE0": 2.5, "r²SCAN": 2.68, "PBEsol": 2.82, "PBEsol on the mesh": 2.73}, "principal_values_in_HSE06_MHz": [34.7, 28.1, 27.0], "axis_of_b_in_HSE06": "0.71 -0.51 0.48", "quadrupole_coupling_eQVzz/h_MHz": {"HSE06": 13.6, "DD-PBE0": 13.4, "r²SCAN": 12.9, "PBEsol": 12.7, "PBEsol on the mesh": 12.7}, "η_in_HSE06": 0.19}, {"nucleus": "⁶⁹Ga", "count": 2, "place_Å": "-1.58 0.97 2.66", "from_the_nearest_atom_with_the_most_spin_Å": 3.24, "neighbours": "4 N at 1.94 to 1.99 Å", "spin_on_each_atom": {"HSE06": 0.004, "DD-PBE0": 0.004, "r²SCAN": 0.005, "PBEsol": 0.005, "PBEsol on the mesh": 0.005}, "spin_in_its_sphere_in_HSE06": {"s": 0.001, "p": 0.004, "d": 0.001}, "isotropic_a_MHz": {"HSE06": 23.1, "DD-PBE0": 24.6, "r²SCAN": 28.9, "PBEsol": 32.1, "PBEsol on the mesh": 33.5}, "axial_b_MHz": {"HSE06": 2.27, "DD-PBE0": 2.39, "r²SCAN": 2.48, "PBEsol": 2.77, "PBEsol on the mesh": 2.76}, "principal_values_in_HSE06_MHz": [27.6, 21.1, 20.5], "axis_of_b_in_HSE06": "0.85 -0.42 -0.31", "quadrupole_coupling_eQVzz/h_MHz": {"HSE06": 12.6, "DD-PBE0": 12.5, "r²SCAN": 12.0, "PBEsol": 11.9, "PBEsol on the mesh": 12.0}, "η_in_HSE06": 0.43}, {"nucleus": "⁶⁹Ga", "count": 2, "place_Å": "-3.18 0.02 0.09", "from_the_nearest_atom_with_the_most_spin_Å": 3.18, "neighbours": "4 N at 1.93 to 1.99 Å", "spin_on_each_atom": {"HSE06": -0.001, "DD-PBE0": 0.0, "r²SCAN": -0.001, "PBEsol": 0.001, "PBEsol on the mesh": 0.001}, "spin_in_its_sphere_in_HSE06": {"s": -0.001, "p": -0.003, "d": 0.002}, "isotropic_a_MHz": {"HSE06": -18.1, "DD-PBE0": -16.9, "r²SCAN": -20.8, "PBEsol": -13.6, "PBEsol on the mesh": -13.1}, "axial_b_MHz": {"HSE06": -0.88, "DD-PBE0": -0.84, "r²SCAN": -1.11, "PBEsol": -0.76, "PBEsol on the mesh": -0.76}, "principal_values_in_HSE06_MHz": [-19.8, -18.0, -16.4], "quadrupole_coupling_eQVzz/h_MHz": {"HSE06": 12.5, "DD-PBE0": 12.4, "r²SCAN": 12.1, "PBEsol": 12.2, "PBEsol on the mesh": 12.2}, "η_in_HSE06": 0.32}, {"nucleus": "⁶⁹Ga", "count": 2, "place_Å": "-1.57 0.97 -2.54", "from_the_nearest_atom_with_the_most_spin_Å": 3.14, "neighbours": "4 N at 1.93 to 1.99 Å", "spin_on_each_atom": {"HSE06": 0.0, "DD-PBE0": 0.0, "r²SCAN": -0.001, "PBEsol": 0.001, "PBEsol on the mesh": 0.001}, "spin_in_its_sphere_in_HSE06": {"s": -0.001, "p": -0.002, "d": 0.002}, "isotropic_a_MHz": {"HSE06": -17.3, "DD-PBE0": -16.4, "r²SCAN": -20.0, "PBEsol": -14.5, "PBEsol on the mesh": -14.7}, "axial_b_MHz": {"HSE06": 0.85, "DD-PBE0": 0.84, "r²SCAN": 1.04, "PBEsol": 0.84, "PBEsol on the mesh": 0.84}, "principal_values_in_HSE06_MHz": [-18.7, -17.6, -15.6], "axis_of_b_in_HSE06": "0.71 -0.68 0.17", "quadrupole_coupling_eQVzz/h_MHz": {"HSE06": 13.9, "DD-PBE0": 13.9, "r²SCAN": 13.5, "PBEsol": 13.4, "PBEsol on the mesh": 13.4}, "η_in_HSE06": 0.52}, {"nucleus": "⁶⁹Ga", "count": 2, "place_Å": "-1.57 2.86 0.10", "from_the_nearest_atom_with_the_most_spin_Å": 3.27, "neighbours": "4 N at 1.93 to 1.94 Å", "spin_on_each_atom": {"HSE06": 0.01, "DD-PBE0": 0.011, "r²SCAN": 0.01, "PBEsol": 0.013, "PBEsol on the mesh": 0.013}, "spin_in_its_sphere_in_HSE06": {"p": 0.002, "d": 0.006}, "isotropic_a_MHz": {"HSE06": 6.76, "DD-PBE0": 10.4, "r²SCAN": 8.95, "PBEsol": 24.2, "PBEsol on the mesh": 31.0}, "axial_b_MHz": {"HSE06": 3.39, "DD-PBE0": 3.51, "r²SCAN": 3.54, "PBEsol": 3.78, "PBEsol on the mesh": 3.77}, "principal_values_in_HSE06_MHz": [13.5, 4.61, 2.14], "axis_of_b_in_HSE06": "0.39 0.78 0.49", "quadrupole_coupling_eQVzz/h_MHz": {"HSE06": 7.99, "DD-PBE0": 7.94, "r²SCAN": 7.57, "PBEsol": 7.62, "PBEsol on the mesh": 7.6}, "η_in_HSE06": 0.6}, {"nucleus": "¹⁴N", "count": 1, "place_Å": "1.61 0.95 -0.56", "from_the_nearest_atom_with_the_most_spin_Å": 1.95, "neighbours": "1 Rh at 1.95 Å and 3 Ga at 1.98 to 2.00 Å", "spin_on_each_atom": {"HSE06": 0.034, "DD-PBE0": 0.037, "r²SCAN": 0.043, "PBEsol": 0.047, "PBEsol on the mesh": 0.044}, "spin_in_its_sphere_in_HSE06": {"p": 0.017}, "isotropic_a_MHz": {"HSE06": 0.7, "DD-PBE0": 0.64, "r²SCAN": 2.97, "PBEsol": 0.56, "PBEsol on the mesh": 0.52}, "core's_part_of_a_in_HSE06_MHz": -1.5, "axial_b_MHz": {"HSE06": 2.66, "DD-PBE0": 2.64, "r²SCAN": 2.57, "PBEsol": 2.58, "PBEsol on the mesh": 2.43}, "principal_values_in_HSE06_MHz": [6.02, -3.11, -0.82], "axis_of_b_in_HSE06": "-0.50 0.87 0.00", "quadrupole_coupling_eQVzz/h_MHz": {"HSE06": 2.84, "DD-PBE0": 2.75, "r²SCAN": 2.64, "PBEsol": 2.37, "PBEsol on the mesh": 2.39}, "η_in_HSE06": 0.05}], "agreement_between_methods": {"about": "Each is against HSE06. The overlap is 1 − Σ|s − s′|/Σ(|s| + |s′|) over all atoms, and is 1 where their spins are the same. The counts and the mean are over the shells above that have a principal value of 5 MHz or more in HSE06, and the mean is of the changes' sizes, in the principal value whose axis lies nearest to that of HSE06's largest.", "DD-PBE0": {"overlap_of_the_atoms'_spins": 0.98, "shells_with_the_same_sign_of_a": "8 of 8", "same_strongest_shell": true, "mean_change_in_the_largest_principal_value_percent": 8}, "r²SCAN": {"overlap_of_the_atoms'_spins": 0.97, "shells_with_the_same_sign_of_a": "8 of 8", "same_strongest_shell": true, "mean_change_in_the_largest_principal_value_percent": 17}, "PBEsol": {"overlap_of_the_atoms'_spins": 0.93, "shells_with_the_same_sign_of_a": "8 of 8", "same_strongest_shell": true, "mean_change_in_the_largest_principal_value_percent": 36}}, "host_crystal": {"space_group": "P6_3mc", "primitive_cell_Å": ["3.1839 0.0000 0.0000", "-1.5920 2.7574 0.0000", "0.0000 0.0000 5.1846"], "supercell_matrix": [[3, -1, 1], [-2, -3, 2], [1, -2, -2]], "nearest_image_Å": 12.6}, "run_times": ["a rough start in PBEsol or PBEsol+U, an HSE06 relaxation, and the couplings in HSE06 and then in the three other methods, and in PBEsol on a mesh, in VASP (156 atoms): 9,153 s on 32 vCPUs (Intel Xeon)."]}